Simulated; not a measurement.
{"formula": "CaHfS3", "space_group": "Pnma", "property": "large polarons", "method": {"name": "r²SCAN, by Fröhlich's model and Feynman's solution of it, from the band masses, the Born charges and the vibrations at Γ", "program": "dft", "known_error": "In our tests on six simple semiconductors and halides, the electrons' coupling lay within 20% of the value that follows from measurements in five (listed by Devreese, arXiv:cond-mat/0004497) and was half of it in CuCl (whose measured phonon we took from memory), and holes, edges of d or f bands and compounds of Pb, Bi or Po weren't tested."}, "notes": ["Spin–orbit coupling is left out. Where an edge is made of the levels of Hf, other than s levels, it can change that carrier's mass severalfold, and the other values change with the mass.", "Masses are in electron masses, at the polar phonons' energy from each band edge, and α is the Fröhlich coupling. The model leaves out short-range forces, which can trap a carrier whatever its α.", "Here k is in the reciprocal vectors of the cell that is given.", "The remaining notes are on the crystal's structure and ground state.", "The gap in r²SCAN is typically 20 to 30% too narrow, by our tests."], "values": {"electron_frohlich_coupling": 1.42, "electron_polaron_binding_meV": 53, "electron_polaron_mass_m_e": 0.62, "hole_frohlich_coupling": 1.42, "hole_polaron_binding_meV": 54, "hole_polaron_mass_m_e": 0.58, "mean_longitudinal_polar_phonon_meV": 37}, "structure": {"cell": {"a": 6.999, "b": 9.562, "c": 6.533}, "sites": [["Ca", "4c", 0.0908, 0.25, 0.4681], ["Hf", "4a", 0, 0, 0], ["S", "4c", 0.4672, 0.25, 0.622], ["S", "8d", 0.1911, 0.5616, 0.6841]], "relaxed_in": "r²SCAN", "starting_structure": "a calculated one from the Materials Project"}, "ground_state": {"method": "r²SCAN", "program": "dft", "energy_above_hull_meV_per_atom": 30, "magnetic_order": "none"}, "notes_on_the_results": {"notes": ["ε∞ is 7.51 and ε₀ is 33.6, and 1/ε∞ − 1/ε₀, as a mean over directions, is 0.103. The longitudinal polar modes that screen most lie between 18 and 48 meV.", "Electrons, at Γ: the conductivity mass is 0.48, and α uses ⟨√m⟩² = 0.49. Summed over the polar modes, α is 1.42, and with a mean phonon of 37 meV the length √(ħ/2mω) is 14.6 Å. The polaron is bound by 53.4 meV, and its mass is 0.62. Another valley at a point near k = (0.42, 0, 0.4), 0.09 eV further from the gap, is left out.", "Holes, at Γ: the conductivity mass is 0.42, and α uses ⟨√m⟩² = 0.49. Summed over the polar modes, α is 1.42, and with a mean phonon of 37 meV the length √(ħ/2mω) is 14.5 Å. The polaron is bound by 53.5 meV, and its mass is 0.58. With the band's anisotropy, the coupling is taken to add to the polaron's mass as α = 1.73 would in a round band. By direction and band, the masses run from about 0.20 to 1.0 or more, so one mass stands for them only roughly."]}, "run_times": {"this_property": ["r²SCAN DFPT Γ-point phonons, permittivity and Born charges with their ground state (20 atoms, 36 k-points, further k-points of its own for the field's response): 2.5 min on 16 vCPUs (AMD EPYC).", "r²SCAN single point with band energies (20 atoms, 24 k-points, bands at 56 k-points): 17 s on 16 vCPUs (AMD EPYC).", "r²SCAN single point with band energies, 2 runs (20 atoms, 24 k-points): 17 s (bands at 4 k-points) and 27 s (bands at 11 k-points) on 4 vCPUs (AMD EPYC).", "Together these used 47 vCPU-minutes."]}}